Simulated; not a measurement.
{"formula": "Tl3ThNp2Te6", "space_group": "C2/m", "property": "band gap", "method": {"name": "HSE06, without phonons or spin–orbit coupling", "program": "dft", "known_error": "In our tests HSE06 left no gap in two magnets that are measured to have one of about 1 eV or more."}, "notes": ["The calculation keeps the crystal's symmetry, so it could miss a gap that needs orbitals or charges to order, or atoms to pair.", "The remaining notes are on the crystal's structure and ground state.", "A partly filled 5f shell has several states in r²SCAN, and a calculation can end in one that is up to 0.1 eV per atom above the lowest, with another gap and another ranking of the magnetic orders. In our tests, r²SCAN's volumes for metals with moments on uranium, plutonium or americium ran from 6% too small to 15% too large.", "The ground state's moments on neptunium are the spins alone, without the orbital moments that spin–orbit coupling brings. The real moments on neptunium, and their order, may be quite different, and in many such metals they vanish.", "r²SCAN+rVV10 can give a metal moments that are too large, or that the real one lacks, and can choose the wrong order."], "caution": "The crystal's structure or ground state is in some doubt; see the notes after the results.", "values": {"band_gap_eV": 0.0}, "structure": {"cell": {"a": 7.738, "b": 13.396, "c": 8.583, "beta": 107.47}, "sites": [["Tl", "2a", 0, 0, 0], ["Tl", "4g", 0, 0.3323, 0], ["Th", "2d", 0, 0.5, 0.5], ["Np", "4h", 0, 0.1663, 0.5], ["Te", "4i", 0.244, 0, 0.7245], ["Te", "8j", 0.24, 0.3344, 0.7235]], "relaxed_in": "r²SCAN+rVV10", "starting_structure": "a calculated one from the Alexandria database"}, "ground_state": {"method": "r²SCAN+rVV10", "program": "dft", "energy_above_hull_meV_per_atom": 41, "band_gap_eV": 0.0, "band_gap_with_spin_orbit_eV": 0.0, "magnetic_order": "antiferromagnetic", "kind_of_order_is_decided_in_this_method": false}, "notes_on_the_results": {"notes": ["The remaining notes are on the crystal's structure and ground state.", "The magnetic order is undecided, since the lowest states are too close to rank with confidence.", "The ground state's Fermi level lies about 0.4 eV above a gap of about 0.8 eV, with 2 electrons between them for every 24 atoms. DFT can miss strong correlation in the 5f bands of neptunium, so the real states at the Fermi level may be quite different."]}, "run_times": {"this_property": ["HSE06 single point with band energies, 2 runs (24 atoms, 12 k-points, bands at 10 k-points, spin-polarised): 3.0 to 3.1 h each on 32 vCPUs (Intel Xeon).", "PBEsol+U single point, 3 runs (24 atoms, 4 k-points, spin-polarised): 47 s to 4.0 min each on 4 vCPUs (Intel Xeon), summing to 7.2 min.", "PBEsol+U single point (24 atoms, 4 k-points, spin-polarised): 11 min on 16 vCPUs (Intel Xeon).", "PBEsol+U search for the lowest filling of the orbitals (24 atoms, 4 k-points, spin-polarised, light settings): 9.3 min on 4 vCPUs (Intel Xeon).", "Together these used 197 vCPU-hours."]}}